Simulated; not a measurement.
{"material": "amorphous Si₄O₅N₂", "nominal_atomic_percent": {"N": 18.18, "O": 45.45, "Si": 36.36}, "how_its_cells_were_made": "The learned potential PET-MAD-S 1.6 cooled 6 melts of about 99 atoms (starting temperature 4000 to 4500 K) at 88 to 99 K/ps, with its pressure corrected to DFT's, to 45% of their starting temperature, and then to 300 K in a few ps. VASP, in r²SCAN+rVV10 without spin, then relaxed each glass's atoms and volume at 0 K. Springs kept the hot anions from pairing. So fast a quench leaves more disorder than a real glass has, and the composition may really crystallise or unmix.", "cell": "Number 5 of 6. One cell's values scatter about the glass's.", "atoms_in_the_cell": {"N": 18, "O": 45, "Si": 36}, "structure": {"method": "A learned potential's quench, last relaxed in r²SCAN+rVV10 by our DFT code.", "cubic_cell_side_angstrom": 10.764, "positions_angstrom": {"N": [[0.28, 5.84, 1.04], [4.56, 6.39, 5.16], [2.74, 1.59, 4.58], [0.26, 3.3, 4.99], [10.09, 2.99, 7.46], [4.65, 10.67, 8.76], [7.45, 10.62, 9.55], [4.43, 3.76, 8.81], [8.86, 5.03, 5.72], [4.74, 10.34, 3.48], [10.68, 5.9, 3.87], [9.07, 0.72, 1.23], [8.41, 2.48, 9.83], [8.0, 2.76, 5.54], [0.2, 1.32, 9.06], [4.08, 3.48, 6.4], [6.27, 8.04, 9.1], [4.51, 3.91, 0.91]], "O": [[2.18, 5.26, 7.91], [6.62, 5.99, 0.76], [2.21, 10.19, 2.85], [8.02, 8.35, 0.35], [8.57, 9.71, 3.31], [1.84, 3.9, 2.97], [2.5, 7.7, 3.89], [10.61, 9.6, 10.06], [3.38, 1.8, 2.15], [5.75, 8.29, 1.71], [2.53, 10.18, 7.06], [9.02, 7.73, 5.03], [0.88, 0.81, 0.86], [4.25, 10.23, 0.75], [2.08, 2.62, 7.67], [0.65, 0.94, 6.14], [7.7, 1.43, 3.37], [2.02, 3.73, 0.61], [10.41, 3.11, 1.54], [5.81, 1.84, 10.22], [4.13, 3.91, 3.68], [8.9, 8.3, 8.68], [10.76, 9.5, 7.39], [6.67, 10.65, 1.59], [0.18, 1.2, 3.35], [6.51, 4.83, 4.23], [3.35, 1.77, 10.31], [5.48, 2.07, 4.74], [2.12, 5.32, 5.12], [2.25, 10.29, 9.83], [4.69, 5.99, 2.45], [8.01, 7.23, 2.67], [0.35, 8.26, 2.56], [0.79, 7.43, 8.75], [6.5, 4.45, 6.97], [0.87, 9.48, 4.91], [6.52, 8.52, 4.43], [3.69, 8.2, 8.49], [2.31, 7.47, 6.48], [6.82, 0.08, 5.42], [4.79, 9.44, 6.23], [0.02, 6.39, 6.59], [10.69, 4.02, 9.85], [6.17, 1.88, 7.66], [4.29, 6.47, 10.51]], "Si": [[0.46, 4.25, 0.61], [4.98, 5.39, 3.95], [9.85, 2.81, 9.17], [10.52, 1.53, 1.77], [1.36, 6.59, 7.47], [5.44, 3.34, 7.47], [1.04, 4.61, 4.17], [2.98, 6.74, 5.15], [0.8, 0.16, 10.15], [3.67, 0.19, 10.16], [0.64, 1.95, 7.57], [5.65, 9.8, 4.91], [7.03, 1.58, 4.83], [4.04, 2.78, 4.89], [3.3, 0.58, 3.24], [9.54, 3.46, 5.94], [7.63, 8.82, 9.57], [4.82, 7.53, 9.41], [9.81, 6.34, 5.32], [3.05, 3.42, 1.88], [5.31, 9.83, 1.9], [0.08, 6.66, 2.38], [8.01, 0.18, 2.43], [7.31, 4.38, 5.55], [3.96, 9.59, 7.61], [3.06, 3.9, 7.72], [5.04, 5.55, 0.94], [6.1, 0.83, 8.93], [10.46, 8.64, 8.76], [7.11, 7.44, 1.32], [8.31, 1.02, 10.48], [1.09, 10.03, 6.39], [4.53, 2.9, 10.28], [8.03, 8.31, 3.9], [1.01, 1.81, 4.61], [1.5, 8.91, 3.52]]}}, "density": {"method": "The volume that VASP's r²SCAN+rVV10 gave after the learned potential's quench.", "known_error": "It was 4% from the measured density (root mean square) in 45 oxide glasses and dense films.", "g_per_cm3": 2.64}, "thermal_conductivity": {"method": "Calculated by the harmonic theory of Allen and Feldman, in r²SCAN+rVV10 without spin, by our plane-wave PAW DFT code. That relaxed the cell's atoms again at its volume, to 0.003 eV/Å, and found its force constants by perturbation theory, at 500 eV and Γ. They were interpolated to 4×4×4 wavevectors, with the long-ranged forces of the Born charges. A mode's diffusivity sums its couplings to the others by the heat flux, and we gave that sum's delta function a Gaussian's standard deviation of 1.6 meV, which is four spacings of the lower half of the modes. The modes have Bose–Einstein statistics, and the structure is frozen at every temperature. Anharmonicity, the long free paths of sound waves, any electrons' heat and a film's interfaces are left out.", "known_error": "It usually reads low, and it failed its check on films. For about 55 bulk oxide glasses at room temperature, it gave a median 0.8 of the measured value, and 0.65 to 1.1 for eight in ten. About a quarter of those were measured as diffusivities, which we multiplied by our own heat capacities. For 19 oxide and nitride films the median was 0.8 too, but that range was 0.5 to 1.6, and it predicted the changes between one laboratory's films no better than assuming none. In–Zn and In–Ga–Zn oxides read 0.45 to 0.75, and no oxide of Hf or Zr could be checked. Other temperatures are nearly unchecked, and the cold values can be much lower still, as Si₃N₄'s was at 100 K.", "at_300_k_w_per_m_k": 1.05, "along_x_y_and_z_at_300_k_w_per_m_k": [1.07, 1.02, 1.07], "by_temperature_w_per_m_k": {"100 K": 0.446, "150 K": 0.672, "200 K": 0.837, "250 K": 0.959, "300 K": 1.05, "400 K": 1.18, "500 K": 1.26, "600 K": 1.31}}, "dielectric_response": {"method": "Perturbation theory in r²SCAN+rVV10 by our DFT code, on a shifted 2×2×2 mesh, with the ions' part from the harmonic modes at Γ. One soft mode can dominate that part in a cell.", "known_error": "These weren't themselves checked against measurements. In 356 oxide cells both constants were a median 2% above those of a method in VASP, whose static constant erred by about 25% against measured oxides. That one was 1.6 to 1.8 times too high for five of nine films with much La or Zr, and only 0.4 to 0.6 of the four highest measured constants, those of Nb₂O₅, SrTa₂O₆, LaLuO₃ and a bismuth borate.", "electronic_dielectric_constant": 2.77, "static_dielectric_constant": 5.97, "mean_born_charges_e": {"N": -2.05, "O": -1.77, "Si": 3.24}}, "run_times": ["r²SCAN+rVV10 relaxation, perturbation theory with a field and Allen–Feldman sums in our DFT code (99 atoms): 364 s on 16 vCPUs (AMD EPYC)."]}